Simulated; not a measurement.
{"formula": "Y6GaSb2", "space_group": "P-62m", "property": "Mössbauer parameters", "of": {"nucleus": "121Sb"}, "method": {"name": "r²SCAN+rVV10", "program": "dft", "known_error": "In our tests its isomer shifts missed 16 measured ones by 0.5 mm/s on average, and its quadrupole couplings missed 83 measured ones of various elements, three of them Sb's, by 10% in the median."}, "notes": ["The parameters are for atoms at rest. Velocities are for the γ ray of 37.13 keV. The coupling is eQVzz, for the ground level's tabulated quadrupole moment Q of −543 mb (Stone, IAEA, INDC(NDS)-0833, 2021).", "The hyperfine field rests on the calculated magnetic order, leaves out its orbital and dipolar parts, and isn't given as a value. At Sb in Pd₂MnSb it was 15% too large (Phys. Rev. C 13, OSTI 7362589).", "The isomer shift is against InSb, from the density at the nucleus by a straight line that is fitted to the measured shifts of 16 sites. In our tests that line put InSb itself at +0.47 mm/s, and not at zero. How well it ranks similar crystals hasn't been tested.", "Spin–orbit coupling is left out, which can move the gradients at and beside Sb. In our tests it moved some heavy elements' by next to nothing, and Bi's in Bi₂Se₃ by over half.", "The gradients are those of the magnetic state, whose order, uneven filling of the orbitals or slight distortion can give a site a gradient or an asymmetry that the structure's symmetry forbids.", "The remaining notes are on the crystal's structure and ground state.", "r²SCAN+rVV10 can give a metal moments that are too large, or that the real one lacks, and can choose the wrong order."], "caution": "Some of these results are doubtful; see the notes after them.", "structure": {"cell": {"a": 8.138, "c": 4.34}, "sites": [["Y", "3f", 0.408, 0, 0], ["Y", "3g", 0.7565, 0, 0.5], ["Ga", "1a", 0, 0, 0], ["Sb", "2d", "1/3", "2/3", 0.5]], "relaxed_in": "r²SCAN+rVV10", "starting_structure": "a calculated one from the Alexandria database"}, "values": {"sites": {"Sb": {"isomer_shift_mm_per_s": 1.86, "quadrupole_coupling_mm_per_s": -0.18, "Vzz_1e21_V_per_m2": 0.41, "asymmetry": 0, "Vzz_axis": "along c", "contact_hyperfine_field_T": null}}}, "ground_state": {"method": "r²SCAN+rVV10", "program": "dft", "energy_above_hull_meV_per_atom": 0, "magnetic_order": "ferromagnetic"}, "notes_on_the_results": {"notes": ["At Sb, a coarser mesh of k-points changes the quadrupole coupling by 0.02 mm/s.", "At Sb the calculation gives a contact hyperfine field of +3.5 T, counted as positive along the crystal's net spin moment.", "By Löwdin's projections, Sb's valence shell holds 1.49 s and 3.94 p electrons, of which the p orbital along the axis of Vzz holds 1.32 electrons, and the two across it 1.31 each on average. These counts move charge from anions to cations, so they compare only between sites with like neighbours, and to about 0.03 electron. In our tests an imbalance of under 0.2 electron followed the gradient poorly. In a few test crystals an s electron was worth about −19 mm/s of shift, and a p electron +1."]}, "run_times": {"this_property": ["r²SCAN+rVV10 single point with electric field gradients, 2 runs (9 atoms, spin-polarised): 62 s (960 k-points) and 1.9 min (1,900 k-points) on 16 vCPUs (AMD EPYC).", "r²SCAN+rVV10 single point (9 atoms, 432 k-points, spin-polarised): 57 s on 16 vCPUs (AMD EPYC).", "Together these used 61 vCPU-minutes."]}}